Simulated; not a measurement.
{"formula": "Mg2NiAg", "space_group": "P4/mmm", "property": "optical response and colour of a metal", "method": {"name": "r²SCAN", "program": "dft", "known_error": "In our tests on 21 metals, its reflectance near 633 nm missed the measured one by 4 percentage points in the median, but by 19 to 28 in copper, TiN and AuAl₂, and in an earlier test by 38 in VN."}, "notes": ["The spectrum is that of independent particles, without local fields or spin–orbit coupling. The free electrons' damping isn't calculated, but taken as 0.1 eV. The transitions between bands are smeared by 0.1 eV, and their lifetimes, which would smooth peaks and dips, are left out.", "A reflectance is a flat surface's at normal incidence, and the colour is that of its mirror reflection in daylight. They and ε are means over polarisations. The film is free-standing and has that mean ε, and the sunlight is AM1.5G. The sphere is far smaller than the wavelength, and a value for a range is a mean over photon energy. The dip is the lowest clear local minimum from 390 to 750 nm, and its place is only rough.", "r²SCAN puts the filled d bands of Ag too high, so any transitions from them begin too low, in a true metal by some tenths of an eV. These are the figures of the magnetic order that is given, and can change much with that order. The plasma energy and colour can be far off if the moments are false.", "The lowest plasmon is taken as the first energy at which ε₁ rises through zero with an ε₂ under 2, or under 5 if that zero is sharp. The strongest peak of energy loss can lie far higher. Over 8 eV ε₁ often grazes zero, so the plasmon can be many eV wide, and another zero could have counted. Its energy hasn't been tested against measurement."], "caution": "The crystal's structure or ground state is in some doubt; see the notes after the results.", "values": {"unscreened_plasma_energy_of_free_electrons_eV": 6.89, "least_unscreened_plasma_energy_over_polarisations_eV": 6.26, "polarisation_of_plasmon_and_onset": "across c", "lowest_plasmon_eV": 10.3, "interband_onset_eV": null, "reflectance_percent": {"450 nm": 74, "550 nm": 65, "633 nm": 57, "650 nm": 56}, "permittivity_at_633_nm": {"ε1": -3.7, "ε2": 21}, "dip_in_reflectance": {"wavelength_nm": 660, "reflectance_percent": 56}, "interband_ε2": {"0.5 eV": 51, "0.75 eV": 21, "1 eV": 11, "1.25 eV": 12, "1.5 eV": 15, "2 eV": 21, "3 eV": 7.5, "5 eV": 3.6}, "plasmonic_quality_−ε1/ε2_at_633_nm": 0.18, "colour_CIELAB": {"L*": 84, "a*": -3, "b*": -8, "C*": 8}, "sunlight_absorbed_by_an_opaque_piece_percent": 28, "daylight_through_a_10_nm_film_percent": 18, "width_of_hyperbolic_range_eV": 0.0, "absorption_of_a_small_sphere_in_water_um2_per_um3": {"400 to 700 nm": 13, "700 to 1350 nm": 5.6}, "mean_interband_ε2_from_800_to_2500_nm": 19}, "structure": {"cell": {"a": 4.497, "c": 3.149}, "sites": [["Mg", "2e", 0, 0.5, 0.5], ["Ni", "1a", 0, 0, 0], ["Ag", "1c", 0.5, 0.5, 0]], "relaxed_in": "r²SCAN", "starting_structure": "a calculated one from the Alexandria database"}, "ground_state": {"method": "r²SCAN", "program": "dft", "energy_above_hull_meV_per_atom": 86, "magnetic_order": "ferromagnetic", "kind_of_order_is_decided_in_this_method": false}, "notes_on_the_results": {"notes": ["The free electrons' plasma energy is 6.89 eV (7.2 across c and 6.3 along c). The plasmon is given for light polarised across c, where the crystal conducts best. With the transitions between bands, the lowest plasmon lies at 10.30 eV, where that polarisation's ε₁ rises through zero and ε₂, with the free electrons' part, is 1.2.", "Up to 8 eV, the mean ε₂ of the transitions between bands has local peaks of 24 at 2.2 eV and 4.1 at 4.8 eV. For light polarised across c, the ε₂ of the transitions between bands is already over 1 at 0.3 eV, the lowest energy that is looked at, so no onset is given. A clear window, in which it stays under 1 just above the plasmon, is looked for only where the plasmon lies under 5 eV.", "At 633 nm, by axis, ε is −0.76 + 18i across c and −9.7 + 26i along c. Depending on the polarisation, it reflects 53% across c and 66% along c, a contrast of 13 points.", "Between 0.5 and 5 eV, a small sphere of it in water absorbs with its most prominent peak at 4.15 eV, where its cross-section for each volume is 143 μm² per μm³ and ε is −3.4 + 3.1i. The sphere's plasmon needs ε₁ near −3.5 and a small ε₂.", "The remaining notes are on the crystal's structure and ground state.", "Another structure of this formula, one built by analogy with a form of Mg₂PdAg, in space group P4/mmm too but with its atoms arranged differently, lies 42 meV per atom below the crystal.", "The magnetic order is undecided, since the lowest states are too close to rank with confidence. DFT often gives a metal weak moments that the real one lacks, so this one's may not be real."]}, "run_times": {"this_property": ["r²SCAN single point with independent-particle optics (4 atoms, 3,328 k-points, 832-point k-mesh for the optics, 55 bands, k·p interpolation between the k-points, spin-polarised): 3.0 min on 4 vCPUs (Intel Xeon)."]}}